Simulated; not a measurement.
{"formula": "Ca2H3I", "space_group": "P-3m1", "property": "band gap", "method": {"name": "HSE06, without phonons or spin–orbit coupling, but for the values that name the coupling", "program": "dft", "known_error": "In our tests on 150 semiconductors to which it gave 1 to 4 eV, HSE06 missed the measured gap by 0.3 eV on average, and was up to about 1 eV too narrow in ionic ones."}, "notes": ["HSE06's band edges were sought on its k-mesh, at points where the ground state's bands lie at or near their edges, and where its own levels pointed to a narrower gap. So a place that symmetry doesn't fix is usually taken from those bands, and is only rough.", "The change that spin–orbit coupling makes to the gap is from HSE06 made self-consistent with it.", "Coordinates of k are in the reciprocal axes of the conventional cell."], "structure": {"cell": {"a": 3.992, "c": 7.266}, "sites": [["Ca", "2d", "1/3", "2/3", 0.1724], ["H", "1a", 0, 0, 0], ["H", "2d", "1/3", "2/3", 0.8593], ["I", "1b", 0, 0, 0.5]], "relaxed_in": "r²SCAN", "starting_structure": "a calculated one, made by putting other elements into a structure from the Materials Project or the Crystallography Open Database and relaxing it with the learned potential PET-OMat"}, "values": {"band_gap_eV": 2.38, "gap_type": "indirect", "valence_top_at": "A", "conduction_bottom_at": "near k = (0.38, 0.25, 0)", "least_direct_gap_eV": 3.17, "least_direct_gap_at": "A", "band_gap_with_spin_orbit_eV": 2.37, "least_direct_gap_with_spin_orbit_eV": 3.17}, "ground_state": {"method": "r²SCAN", "program": "dft", "energy_above_hull_meV_per_atom": 33, "band_gap_eV": 1.97, "band_gap_with_spin_orbit_eV": 1.97, "magnetic_order": "none"}, "run_times": {"this_property": ["HSE06 single point with band energies, 2 runs (6 atoms, bands at 2 k-points): 8 s (144 k-points) and 9 s (75 k-points) on 16 vCPUs.", "HSE06+SOC single point with band energies (6 atoms, 75 k-points, bands at 2 k-points): 79 s on 16 vCPUs (Intel Xeon).", "Together these used 26 vCPU-minutes."]}}